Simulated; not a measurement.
{"formula": "Ni2VS4", "space_group": "Imma", "property": "Bader charges", "method": {"name": "r²SCAN, with Bader's analysis of the density", "program": "our DFT code", "known_error": "In our tests on over 100 crystals, our DFT code's and VASP's mean charges of an element differed by 0.01 e in the median, and by about 0.3 e at most, in perchlorates, where our DFT code's match a calculation with all the electrons."}, "notes": ["Sites are numbered by element in the order of the structure's list, and are given only where an element's atoms differ by 0.05 e or more.", "A Bader charge is not an oxidation state: in a salt it's usually smaller, and in an alloy it also counts how the atoms share the space.", "Our own script averages the atoms' charges, and gives any maximum of the density on a bond between two like atoms of a non-metal or metalloid to those atoms.", "Electrons between the atoms, as in an electride, count as an atom's unless the density has a maximum there.", "The remaining notes are on the crystal's structure and ground state.", "Without a U, r²SCAN can turn an insulating sulfide or selenide with moments into a metal, as r²SCAN did GaV₄S₈ in our tests, though most such metals had no gap in HSE06 either.", "r²SCAN can give a metal moments that are too large, or that the real one lacks, and can choose the wrong order."], "structure": {"cell": {"a": 6.628, "b": 6.942, "c": 9.7}, "sites": [["Ni", "4a", 0, 0, 0], ["Ni", "4e", 0, 0.25, 0.6278], ["V", "4c", 0.25, 0.25, 0.25], ["S", "8h", 0, 0.0068, 0.2417], ["S", "8i", 0.2371, 0.25, 0.0043]], "relaxed_in": "r²SCAN", "starting_structure": "a calculated one from the Alexandria database"}, "values": {"mean_charges_e": {"Ni": 0.71, "V": 1.55, "S": -0.74}, "charges_of_unlike_sites_e": {"Ni1": 0.78, "Ni2": 0.64, "S1": -0.8, "S2": -0.69}, "mean_basin_volumes_Å3": {"Ni": 11.0, "V": 9.0, "S": 20.1}}, "ground_state": {"method": "r²SCAN", "program": "our DFT code", "energy_above_hull_meV_per_atom": 19, "magnetic_order": "ferrimagnetic"}, "run_times": {"this_property": ["Our DFT code, r²SCAN single point with Bader charges (14 atoms, 384 k-points, spin-polarised): 42 s on 16 vCPUs (AMD EPYC)."]}}